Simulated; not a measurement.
{"formula": "Sr3PdIn3Ge2", "space_group": "P-62m", "property": "plasma frequency and Fermi velocity", "method": {"name": "r²SCAN", "program": "The DFT code and BoltzTraP2 26.3.1", "known_error": "In our tests on 28 metals, its plasma frequencies missed the measured ones by 13% in the median and were mostly too high, most of all in the magnets Fe and FeSn, at 1.7 and 2.6 times the measured."}, "notes": ["BoltzTraP2 interpolated the bands from 96 irreducible k-points. The sums over the Fermi surface are at 300 K, without spin–orbit coupling. The plasma frequency is Drude's, unscreened. All electrons are taken to have one mean free path λ, which isn't calculated. Correlations that make electrons heavier are left out."], "structure": {"cell": {"a": 7.551, "c": 4.66}, "sites": [["Sr", "3f", 0.4171, 0, 0], ["Pd", "1a", 0, 0, 0], ["In", "3g", 0.7619, 0, 0.5], ["Ge", "2d", "1/3", "2/3", 0.5]], "relaxed_in": "r²SCAN", "starting_structure": "a calculated one from the Alexandria database"}, "values": {"plasma_frequency_eV": 3.09, "rms_fermi_velocity_1e5_m_per_s": 4.93, "resistivity_times_mean_free_path_1e-16_ohm_m2": 27.7, "lowest_plasma_frequency_eV": 2.8, "highest_plasma_frequency_eV": 3.22, "resistivity_times_mean_free_path_along_best_axis_1e-16_ohm_m2": 26.8, "resistivity_times_mean_free_path_along_worst_axis_1e-16_ohm_m2": 29.9}, "ground_state": {"method": "r²SCAN", "program": "dft", "energy_above_hull_meV_per_atom": 33, "magnetic_order": "none"}, "notes_on_the_results": {"notes": ["The plasma frequency is 3.22 eV in the ab plane and 2.80 along c, with a root mean square of 3.09. On their own k-mesh, these sums have 0.38 states per eV and atom at the Fermi level.", "The resistivity times λ is 26.8 × 10⁻¹⁶ Ω m² in the ab plane and 29.9 along c, with a harmonic mean of 27.7."]}, "run_times": {"this_property": ["r²SCAN single point with band energies (9 atoms, 243 k-points, bands at 42 k-points): 25 s on 4 vCPUs (AMD EPYC).", "r²SCAN single point with band energies, 2 runs (9 atoms, 243 k-points): 11 s (bands at 96 k-points) and 22 s (bands at 320 k-points) on 16 vCPUs (AMD EPYC).", "BoltzTraP2, band interpolation and Boltzmann transport, 2 runs (9 atoms, 4 bands): 5 s (96 irreducible k-points) and 7 s (42 irreducible k-points) on 4 vCPUs (AMD EPYC).", "Together these used 11 vCPU-minutes."]}}